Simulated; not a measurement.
{"formula": "Ni3(BO3)2", "space_group": "Pnnm", "property": "the electronic and static permittivities, Born charges and optical vibrations at Γ", "method": {"name": "the dielectric response, starting from the crystal as relaxed in r²SCAN+D3", "program": "our DFT code", "run_in": "PBEsol+U", "as_run": ["Perturbation theory here doesn't take r²SCAN+D3 with spin, so the crystal was relaxed again in PBEsol+U, with a U of 6.2 eV on Ni. Its cell is then 1.5% larger, and its gap on the k-mesh is 3.57 eV."], "in_general": "Perturbation theory gives the electronic permittivity and Born charges, without dispersion corrections. Where it can't take the ground state's functional, the crystal is relaxed in another. Harmonic vibrations give the ions' part. Against measurements, r²SCAN's electronic permittivity was typically 5% off (HSE06's 2%), at worst 31% high or 66% low, and the top frequency 3%. Across 120 crystals, r²SCAN's static permittivity was typically 4% off below 20, and 21% above. Our DFT code gives the electrons' response and force constants. A repeat uses VASP. Our own scripts take slopes where VASP gives only forces or Berry phases, impose symmetry and sum rules, find the modes, and apply Gonze and Lee's formulas.", "caveats": ["In our tests on other crystals, without a U, PBEsol's electronic permittivity was typically 10% above measurement, and more at narrow gaps."]}, "notes": ["Our DFT code calculated the response to a field and the vibrations at Γ by perturbation theory in PBEsol+U, for the relaxed crystal, in its magnetic order and averaged over that order's domains."], "caution": "Some of these results are doubtful; see the notes after them.", "values": {"electronic_permittivity": 3.99, "static_permittivity": 7.8, "refractive_index": 1.998, "birefringence": 0.062, "lowest_optical_vibration_at_Γ_in_cm⁻¹": 129, "highest_vibration_at_Γ_without_the_longitudinal_shift_in_cm⁻¹": 1258, "highest_vibration_at_Γ_with_the_longitudinal_shift_in_cm⁻¹": 1374}, "structure": {"cell": {"a": 4.443, "b": 5.382, "c": 8.255}, "sites": [["Ni", "2a", 0, 0, 0], ["Ni", "4f", 0, 0.5, 0.1837], ["B", "4g", 0.4581, 0.2542, 0], ["O", "4g", 0.2453, 0.6758, 0], ["O", "8h", 0.2014, 0.702, 0.359]], "relaxed_in": "r²SCAN+D3", "starting_structure": "a measured one from the Crystallography Open Database"}, "notes_on_the_results": {"notes": ["Perturbation theory here doesn't take r²SCAN+D3 with spin, so the crystal was relaxed again in PBEsol+U, with a U of 6.2 eV on Ni. Its cell is then 1.5% larger, and its gap on the k-mesh is 3.57 eV. In our tests on other crystals, without a U, PBEsol's electronic permittivity was typically 10% above measurement, and more at narrow gaps.", "Electronic permittivity ε∞, with the ions held: 4.15 along a, 3.93 along b and 3.90 along c, with a mean of 3.99. Well below the gap and above the vibrations, the mean gives a refractive index of 1.998, and the birefringence is 0.062.", "Born charges in e, as means over directions: Ni1 +1.99 (principal values +1.37, +2.11 and +2.48), Ni2 +2.20 (principal values +2.03, +2.17 and +2.39), B +2.28 (principal values +1.28, +2.34 and +3.21), O1 −1.90 (principal values −2.70, −1.75 and −1.24), O2 −1.78 (principal values −2.20, −1.69 and −1.47).", "Static permittivity, with the ions free and the cell held: 8.24 along a, 8.15 along b and 7.06 along c, with a mean of 7.82. Of the 3.83 that the ions add to the mean, 0.78 comes from the vibration at 332 cm⁻¹ (kinetic energy 49% O and 42% Ni), 0.69 from that at 369 cm⁻¹ (48% Ni and 46% O) and 0.67 from that at 319 cm⁻¹ (47% O, 38% Ni and 14% B). The lowest vibration that adds 0.1 or more is at 247 cm⁻¹ (90% Ni), and adds 0.16. The polar vibrations' mean frequency, weighted by what each adds and taken over inverse squares, is 374 cm⁻¹. That leaves out those under 237 cm⁻¹, which together add only 0.10.", "Optical vibrations at Γ, without the longitudinal shift, run from 129 to 1258 cm⁻¹, and number 63. The lowest one's kinetic energy is 58% Ni and 35% O, and the highest one's 74% B and 26% O. With the field that a long polar wave brings, the highest frequency in any direction is 1374 cm⁻¹."], "on_the_method": {"caveats": ["D3's coefficients change steeply with this crystal's size, which may have given it a false cell, energy, modulus or magnetic order."]}}, "run_times": {"this_calculation": ["Our DFT code, PBEsol+U single point (44 atoms, 24 k-points, spin-polarised): 53 s on 4 vCPUs (AMD EPYC).", "Our DFT code, PBEsol+U single point (44 atoms, 120 k-points, spin-polarised): 43 s on 16 vCPUs (AMD EPYC).", "Our DFT code, PBEsol+U relaxation (44 atoms, 24 k-points, spin-polarised, 7 steps): 57 s on 16 vCPUs (AMD EPYC).", "Our DFT code, PBEsol+U single point with band energies, 3 runs (44 atoms, 120 k-points, spin-polarised): from 52 s (bands at 40 k-points) to 2.1 min (bands at 71 k-points) on 16 vCPUs, summing to 4.4 min.", "Our DFT code, PBEsol+U DFPT Γ-point phonons, permittivity and Born charges with their ground state (44 atoms, 24 k-points, 96-point k-mesh for the field's response in a reduced basis, spin-polarised): 57 min on 16 vCPUs (AMD EPYC).", "Together these used 17 vCPU-hours."]}}